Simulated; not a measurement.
{"material": "amorphous Co₆₃Fe₁₉B₁₈", "nominal_atomic_percent": {"B": 18.0, "Co": 63.0, "Fe": 19.0}, "how_its_cells_were_made": "The learned potential PET-OMat-S 1.0 cooled 4 melts of about 100 atoms (starting temperature 2500 to 2800 K) at 68 to 77 K/ps, with its pressure corrected to DFT's, to 45% of their starting temperature, and then to 300 K in a few ps. VASP, in r²SCAN at one k-point, with collinear spin from a ferromagnetic start, then relaxed each glass's atoms and volume at 0 K. So fast a quench leaves more disorder than a real glass has, and the composition may really crystallise or unmix.", "cell": "Number 3 of 4. One cell's values scatter about the glass's.", "atoms_in_the_cell": {"B": 18, "Co": 62, "Fe": 19}, "structure": {"method": "A learned potential's quench, relaxed in r²SCAN by VASP.", "cubic_cell_side_angstrom": 10.001, "positions_angstrom": {"B": [[4.96, 8.14, 2.05], [5.67, 5.07, 4.2], [5.68, 1.0, 3.27], [7.99, 4.55, 9.45], [6.84, 5.55, 6.94], [8.12, 7.64, 0.01], [9.12, 0.39, 8.54], [3.92, 4.93, 0.65], [9.45, 7.25, 1.16], [2.0, 1.6, 1.03], [0.24, 6.68, 7.18], [6.04, 1.26, 0.04], [9.07, 4.55, 3.74], [9.16, 0.01, 1.67], [4.43, 6.52, 1.41], [4.38, 2.15, 3.08], [5.43, 5.56, 8.12], [0.5, 3.29, 8.04]], "Co": [[1.24, 3.37, 1.59], [7.4, 8.83, 5.81], [8.76, 0.64, 6.49], [9.95, 5.55, 5.43], [7.29, 6.25, 8.75], [7.76, 8.76, 8.29], [7.81, 0.36, 0.09], [4.9, 2.72, 9.36], [5.32, 9.79, 6.64], [5.49, 9.49, 9.06], [0.18, 8.37, 2.68], [5.26, 4.67, 6.1], [3.85, 0.89, 0.47], [8.3, 6.93, 6.63], [2.23, 4.88, 5.56], [7.61, 1.22, 2.47], [6.54, 3.88, 8.18], [5.99, 3.0, 4.2], [3.74, 4.2, 8.07], [0.23, 1.29, 2.72], [6.65, 1.23, 7.95], [3.47, 3.08, 1.34], [9.7, 6.45, 9.19], [0.83, 1.3, 7.71], [7.54, 2.81, 0.32], [4.08, 6.42, 9.31], [8.63, 2.53, 4.25], [9.04, 3.26, 1.99], [1.9, 7.36, 6.11], [1.37, 5.09, 7.72], [5.76, 7.56, 7.49], [6.1, 8.95, 3.76], [7.2, 4.37, 2.72], [9.75, 8.91, 0.04], [6.07, 7.55, 0.36], [6.1, 6.9, 5.21], [3.91, 9.9, 2.79], [9.87, 4.05, 9.78], [1.3, 6.66, 3.9], [3.66, 8.49, 0.45], [4.83, 4.61, 2.47], [5.71, 2.42, 1.68], [3.64, 8.54, 7.87], [2.03, 5.14, 0.03], [8.7, 2.4, 8.32], [1.92, 9.85, 9.22], [9.91, 3.17, 6.13], [3.86, 6.11, 4.43], [5.83, 9.84, 1.45], [9.9, 8.24, 5.28], [3.08, 7.68, 2.75], [8.01, 5.86, 1.08], [5.91, 4.88, 0.33], [0.96, 3.67, 3.94], [8.89, 4.76, 7.55], [0.71, 1.16, 5.13], [1.52, 7.21, 0.96], [7.82, 8.5, 1.88], [6.75, 0.95, 5.07], [2.3, 9.82, 6.45], [1.82, 7.41, 8.66], [4.14, 1.03, 4.9]], "Fe": [[4.06, 8.38, 5.15], [3.66, 3.61, 4.38], [5.03, 2.43, 6.59], [7.6, 4.94, 5.09], [8.43, 6.92, 3.77], [2.37, 1.77, 3.28], [2.36, 2.63, 6.37], [3.78, 6.33, 6.89], [3.64, 1.1, 8.0], [0.11, 5.51, 2.17], [0.01, 1.5, 0.25], [8.74, 9.84, 4.0], [2.14, 2.72, 9.24], [2.58, 5.27, 2.43], [0.19, 8.82, 7.56], [7.47, 2.89, 6.28], [1.86, 9.34, 4.13], [6.18, 6.62, 2.77], [1.77, 9.67, 1.55]]}}, "density": {"method": "The volume that VASP's r²SCAN gave after the learned potential's quench.", "known_error": "Against 31 measured amorphous metals it was 3% high on average, and its root-mean-square error in a change was 9%.", "g_per_cm3": 8.15}}